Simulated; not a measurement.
{"formula": "RbNaMnCl4", "space_group": "P2_1/m", "property": "orbital make-up of the electronic states", "method": {"name": "r²SCAN+U+rVV10 (U = 1.7 eV on Mn), with Löwdin's projections of the states", "program": "our DFT code", "known_error": "In our tests on eleven compounds of Cr to Ni, VASP's U, which acts on other orbitals than our DFT code's, gave the d states 1 to 9 points more of the valence edge, in one made the lowest empty state another band's, and moved the d states' centre up by up to 0.4 eV and the anion's p down by up to 0.6 in the five where those were compared, while another choice of orbitals often changes a share by 10 to 60% of itself."}, "notes": ["Our DFT code projects the states on free atoms' orbitals, made orthogonal by Löwdin's method, and our own script averages over energy, so counts and shares are approximate.", "A shell's centre is the mean energy of the middle 80% of its filled states, over all its element's atoms, and its marks are the means around their 10% and 90% points. Its count includes its share of the bonds, so a formally empty shell has one too.", "Energies are from the valence-band top, and states are counted down to −12 eV, or −17 for Rb 4p and Cl 3p. A shell may have gaps between its marks, so its centre is a mean and needn't be a level. Weight in a distant band can pull a mark far out, and the centre too.", "The U lowers the filled states of the shell that it acts on and raises the empty ones, so these figures depend on its size.", "The shares of the highest filled and the lowest empty state are means over any states that are degenerate with them. Those within 0.3 eV can differ, since a flatter band nearby can outweigh that state.", "The rest of the states lies in shells that aren't named, such as most elements' outer s, or in no orbital, as between the atoms. At the lowest empty state it is so large that the named shells are a poor description. Most metals' empty p shells aren't projected on, so their neighbours' counts and shares take in part of that weight.", "These states are calculated without spin–orbit coupling, which would split Rb 4p.", "The remaining notes are on the crystal's structure and ground state.", "In our tests on five chlorides and bromides, the gap in r²SCAN with a U was up to 1.5 eV too narrow.", "r²SCAN+U+rVV10 can choose the wrong magnetic order, or give one to a crystal that really has none."], "structure": {"cell": {"a": 6.776, "b": 6.932, "c": 8.673, "beta": 107.19}, "sites": [["Rb", "2e", 0.239, 0.25, 0.0523], ["Na", "2e", 0.2127, 0.25, 0.5527], ["Mn", "2e", 0.7618, 0.25, 0.6671], ["Cl", "2e", 0.5264, 0.25, 0.4099], ["Cl", "2e", 0.5819, 0.25, 0.8608], ["Cl", "4f", -0.0072, 0.496, 0.2843]], "relaxed_in": "r²SCAN+U+rVV10 (U = 1.7 eV on Mn)", "starting_structure": "a calculated one from the Alexandria database"}, "values": {"filled_shells": {"Rb 4p": {"electrons_per_atom": 6.0, "centre_eV": -9.31, "lower_mark_eV": -9.4, "upper_mark_eV": -9.3}, "Mn 3d": {"electrons_per_atom": 5.2, "centre_eV": -2.5, "lower_mark_eV": -3.7, "upper_mark_eV": -0.4}, "Cl 3p": {"electrons_per_atom": 5.7, "centre_eV": -1.97, "lower_mark_eV": -3.4, "upper_mark_eV": -0.8}}, "shares_within_0.3_eV_of_the_valence_band_top_percent": {"Cl 3p": 67, "Mn 3d": 31, "the rest": 2}, "shares_within_0.3_eV_of_the_conduction_band_bottom_percent": {"Mn 3d": 58, "Cl 3p": 4, "the rest": 39}, "shares_of_the_highest_filled_state_percent": {"Cl 3p": 69, "Mn 3d": 30, "the rest": 1}, "shares_of_the_lowest_empty_state_percent": {"Mn 3d": 12, "Cl 3p": 2, "the rest": 86}}, "ground_state": {"method": "r²SCAN+U+rVV10", "program": "our DFT code", "energy_above_hull_meV_per_atom": 78, "magnetic_order": "antiferromagnetic"}, "notes_on_the_results": {"notes": ["The highest energy at which Rb 4p holds most of the states is −9.22 eV, and the next band begins 5.30 eV above that."]}, "run_times": {"this_property": ["Our DFT code, r²SCAN+U+rVV10 single point with density of states (14 atoms, 48 k-points, 504-point k-mesh for the density of states, spin-polarised): 2.9 min on 16 vCPUs (Intel Xeon)."]}}